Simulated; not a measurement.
{"formula": "LaTaCo", "space_group": "P4/nmm", "property": "relaxed structure and formation energy", "method": {"name": "r²SCAN", "program": "dft", "known_error": "On alloys and other crystals with few anions or none in our tests, it missed measured formation enthalpies by 0.05 eV per atom and volumes by 1.5% on average. Its competing phases and elements may have used any of our builds. Put on one zero, their energies agreed within 0.13 meV per atom in nine of ten, but about one magnetic run in fifty ended in another state."}, "notes": ["A learned potential took the relaxation's first steps, and DFT finished it. No distortion of lower symmetry was looked for, except any that an order of spins or orbitals brings, so the crystal may be unstable against one.", "The values with spin–orbit coupling rest on a further run, with no atom moved. All the others leave it out.", "The hull is built from a list of measured and predicted phases of these elements, in the same method. Most of those were relaxed by a learned potential and then loosely by DFT, which in a few left the potential's cell as it was.", "In our tests the cohesive energies of 22 transition metals missed by 0.4 eV per atom on average, and a compound carries its elements' errors in proportion.", "The states at the Fermi level are averaged over about 0.1 eV.", "Our list of phases has no other structure of this formula, so none was compared.", "r²SCAN puts the magnetic metals Cr, Fe and Co too low in energy beside many of their compounds, so one that has been made can seem unstable, most of all where that element is among its competing phases. In our tests, the formation energies of CoSb, Co₂P, Zr₂Co, HfCo₂, FeGe, FeSi and Cr₃Si lay about 0.1 to 0.2 eV per atom above measured ones, but those of Pt's alloys with Cr or Fe (CrPt₃, FePt, FePt₃ and Fe₃Pt) lay about as far below."], "structure": {"origin_choice": 2, "cell": {"a": 4.391, "c": 6.516}, "sites": [["La", "2c", 0.25, 0.25, 0.3856], ["Ta", "2a", 0.75, 0.25, 0], ["Co", "2c", 0.25, 0.25, 0.8262]], "relaxed_in": "r²SCAN", "before_relaxation": {"source": "a calculated one from the Alexandria database", "space_group": "P4/nmm", "origin_choice": 2, "cell": {"a": 4.412, "c": 6.554}, "sites": [["La", "2c", 0.25, 0.25, 0.3831], ["Ta", "2a", 0.75, 0.25, 0], ["Co", "2c", 0.25, 0.25, 0.8242]]}}, "values": {"formation_energy_eV_per_atom": -0.032, "energy_above_hull_meV_per_atom": 106, "cohesive_energy_eV_per_atom": 5.57, "band_gap_eV": 0.0, "states_at_fermi_level_per_eV_per_atom": 0.79, "unenhanced_sommerfeld_coefficient_mJ_per_K2_per_mol_of_atoms": 1.86, "density_g_per_cm3": 10.01, "volume_Å3_per_atom": 20.94, "magnetic_order": "none", "formation_energy_with_spin_orbit_eV_per_atom": -0.038, "band_gap_with_spin_orbit_eV": 0.0, "states_at_fermi_level_with_spin_orbit_per_eV_per_atom": 0.81, "dimensions_of_bonding": 3, "is_polar": false, "nearest_neighbours_Å": {"Ta–Co": 2.47, "La–Co": 2.87}, "neighbours": {"La": "5 Co (1 at 2.87 and 4 at 3.40 Å), 4 Ta at 3.34 Å and 4 La at 3.44 Å", "Ta": "4 Co at 2.47 Å, 4 Ta at 3.10 Å and 4 La at 3.34 Å", "Co": "4 Ta at 2.47 Å and 5 La (1 at 2.87 and 4 at 3.40 Å)"}, "shortest_distances_of_other_pairs_Å": {"Co–Co": 3.84}, "lowest_mixture_of_other_formulas": [{"formula": "TaCo", "space_group": "Pm-3m", "share_of_atoms": 0.667, "formation_energy_eV_per_atom": -0.207, "structure_is_from": "the Materials Project"}, {"formula": "La", "share_of_atoms": 0.333}], "energy_above_that_mixture_meV_per_atom": 106}, "notes_on_the_results": {"notes": ["The formation energy is relative to double hcp La, bcc Ta and ferromagnetic fcc Co (lower in r²SCAN than its usual form).", "No lower state came from starting with parallel or opposed spins."]}, "run_times": {"relaxation_and_ground_state": ["The learned potential PET-OMat, first guess at the structure, which DFT may not use (6 atoms): 9 s on 4 vCPUs (AMD EPYC).", "r²SCAN single point, 15 runs: from 11 s (6 atoms, 256 k-points, light settings) to 41 s (12 atoms, 128 k-points, spin-polarised, light settings) on 4 vCPUs (Intel Xeon), summing to 5.6 min.", "r²SCAN single point (12 atoms, 128 k-points, spin-polarised, light settings): 23 s on 16 vCPUs (Intel Xeon).", "r²SCAN relaxation (6 atoms, 294 k-points, 5 steps): 19 s on 4 vCPUs (Intel Xeon).", "r²SCAN single point with band energies (6 atoms, 384 k-points, bands at 179 k-points): 27 s on 4 vCPUs (Intel Xeon).", "r²SCAN single point with density of states (6 atoms, 245 k-points, 1,960-point k-mesh for the density of states): 20 s on 4 vCPUs (Intel Xeon).", "r²SCAN+SOC single point with density of states (6 atoms, 245 k-points, 1,960-point k-mesh for the density of states): 22 s on 16 vCPUs (Intel Xeon).", "Together these used 39 vCPU-minutes."]}}